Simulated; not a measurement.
{"step": "CHNH* → HCN* + H*", "face": "Co(0001)", "about": "Part of a network of reactions for the thermal atomic layer deposition of Co on itself. The slab was cut from the crystal at rev-vdW-DF2's lattice (a = 2.478, c = 4.003 Å), and is 6.0 Å thick, with its lowest 50% of atoms held. It's a magnet in rev-vdW-DF2, with up to 1.7 μB on an atom, and the learned potentials that proposed its structures take no spin. In rev-vdW-DF2's tests of this slab with Cl, CO and an adatom, a finer k-mesh than the energies' moved an energy of adsorption by up to 0.02 eV (1.2%), a wider cell (where the site was the same) by 0.01 eV (0.7%), and more held layers by 0.02 eV (0.9%), where the percentages are of those energies' mean size. r²SCAN+rVV10 makes the clean slab a stronger magnet than rev-vdW-DF2 does (1.80 μB an atom against 1.67), and can stand apart on it: counted from CH₄ and H₂, it puts a C atom 0.67 eV higher, against at most 0.13 on the pure metals without spin.", "method": "Plane-wave PAW DFT in our DFT code. rev-vdW-DF2 made the structures and vibrations, from starts that learned potentials proposed, and r²SCAN+rVV10, optB88-vdW and RPBE are single points on those structures. optB88-vdW is close kin to rev-vdW-DF2, so their agreement shows little, and RPBE has no dispersion, so it binds large fragments too weakly. A star marks what is adsorbed. Each fragment is alone in its cell on a clean face, where a film that grows is crowded and rough. Energies are electronic, with no zero-point energy unless they say so. The slab is Co64, with its lowest 32 atoms held, in a cell of 0.85 nm² by 22.5 Å, with a dipole correction. Its k-mesh is 2×2 shifted for structures and 3×3 shifted for energies, which are extrapolated from a Gaussian smearing of 0.2 eV. Each energy had a search for lower electronic states. rev-vdW-DF2's also tested for a magnet, and the other methods have spin only where it found one. Wavenumbers are with the slab held still, so by the reduced mass the stretch of a bond to one of its atoms is too low, by up to about half where that atom is much the lighter. Reactants and products are each at their lowest found, and apart, from runs that aren't among those timed here. Atoms count as bonded within 1.22 times the sum of their covalent radii plus 0.1 Å, and hollows of different stacking aren't told apart.", "search": "The learned potential PET-MAD began 18 scans and 40 guesses with the bonds half made, and refined the lowest, which it also tried at 24 other places. Another learned potential climbed from 32 copies of the lowest tops. DFT tried 4 of the lowest paths, and a lower one may exist. Moves between sites and conformers are taken to be faster than the step. One calculator jumped between all these structures, which is the likely cause of any warning on its trajectory's energy.", "known_errors": ["Against 15 barriers of small molecules on Ru, Rh, Ir and NiAl, derived from measurements (three are those of functionals that match molecular beams, one of them RPBE), the mean absolute error was 0.41 eV (46% of the mean size) in rev-vdW-DF2, 0.50 (55%) in r²SCAN+rVV10, 0.35 (39%) in optB88-vdW and 0.16 (18%) in RPBE. On average rev-vdW-DF2 put the 7 from the gas 0.56 eV (77%) too low, the 5 splittings on the surface 0.29 eV (31%) too low and the 3 recombinations 0.28 eV (22%) too high. In rev-vdW-DF2, 29 differences between them of over 0.2 eV (0.87 on average) were 58% off, and 86% had the right sign. So rev-vdW-DF2 missed our pass mark (0.2 eV and 25%, with differences under 50% off and 85% right in sign). RPBE met it. Trends between faces are barely tested. No measured case had a halogen, a precursor or a large ligand, or was on Mo or a silicide.", "A random 162 steps were searched again on PET-MAD alone, about three times as hard and from another seed. In rev-vdW-DF2 its top was over 0.1 eV lower (about 14% of a typical barrier) in 24, and that much higher in 11. Only 10 of the lower ones were converged saddles that lead to the products, and those were at most 0.5 eV lower.", "As a test of the program alone, VASP made r²SCAN+rVV10 single points on the same structures for 1099 steps of smaller fragments without spin. Its barriers differed from our DFT code's by a mean 0.004 eV (0.6% of their mean size), and by at most 0.03."], "outcome": "The top is a saddle that was converged on DFT's forces, with a negative curvature along its mode. DFT relaxations from its two sides gave the structures before and after it. Those could stop at 0.05 eV/Å, so either may be a shelf and no true minimum.", "top_above_the_reactants_eV": {"rev-vdW-DF2": 1.14, "r²SCAN+rVV10": 1.29, "optB88-vdW": 1.19, "RPBE": 1.17, "range": "0.15 eV, 13% of their mean size (0.15 eV without RPBE)"}, "reaction_energy_eV": {"rev-vdW-DF2": -0.36, "r²SCAN+rVV10": -0.39, "optB88-vdW": -0.33, "RPBE": -0.32, "range": "0.07 eV, 20% of their mean size (0.06 eV without RPBE)", "signs": "agree"}, "rates": {"about": "By transition-state theory, at kT/h over the highest in free energy of the top and the two sides, with no tunnelling, diffusion or count of equivalent paths. Where two fragments meet, a constant is per site, and is to be multiplied by both coverages. The adsorbate's atoms vibrate harmonically on a rigid slab, with imaginary modes and those under 50 cm⁻¹ raised to that, which understates the entropy of what is loosely bound.", "°C": [200, 300, 400], "forward": {"rev-vdW-DF2_zero_point_change_to_the_top_eV": -0.21, "rev-vdW-DF2_prefactor_over_the_top_at_300_°C_per_s": "1.2e+13", "log10_rate_constant_per_s": {"rev-vdW-DF2": [3.1, 4.9, 6.2], "r²SCAN+rVV10": [1.5, 3.6, 5.0], "optB88-vdW": [2.5, 4.4, 5.8], "RPBE": [2.8, 4.7, 6.0], "range": [1.6, 1.3, 1.2], "range_without_RPBE": [1.6, 1.3, 1.2]}}, "backward": {"rev-vdW-DF2_zero_point_change_to_the_top_eV": -0.07, "rev-vdW-DF2_prefactor_over_the_top_at_300_°C_per_s": "1.8e+13", "log10_rate_constant_per_s": {"rev-vdW-DF2": [-1.9, 0.8, 2.7], "r²SCAN+rVV10": [-4.0, -0.9, 1.2], "optB88-vdW": [-2.3, 0.5, 2.4], "RPBE": [-1.9, 0.8, 2.7], "range": [2.1, 1.7, 1.5], "range_without_RPBE": [2.1, 1.7, 1.5]}}}, "in_rev-vdW-DF2": {"apart": {"CHNH*": "C to 3 Co; N to 3 Co", "HCN*": "C to 3 Co; N to 3 Co", "H*": "H to 3 Co"}, "along_the_path": {"before": {"eV_against_the_top_on_the_structures_mesh": -1.13, "parting_N3–H4_Å": 1.03, "bonded": "C to 3 Co; N to 3 Co"}, "top": {"eV_against_the_top_on_the_structures_mesh": 0.0, "parting_N3–H4_Å": 1.26, "bonded": "C to 3 Co; N to 3 Co; H to 1 Co"}, "after": {"eV_against_the_top_on_the_structures_mesh": -1.35, "parting_N3–H4_Å": 2.73, "bonded": "C to 3 Co; N to 3 Co; H to 3 Co"}}, "at_the_top": {"bonds_to_the_slab_Å": {"C1–Co(s)": [1.98, 2.01, 2.03], "N3–Co(s)": [1.99, 2.05, 2.06], "H4–Co(s)": [1.78]}, "own_bonds_Å": {"C1–H2": 1.1, "C1–N3": 1.36, "N3–H4": 1.26}, "bader_charge_e": -0.76, "bader_charges_e": {"C1": 0.05, "H2": 0.1, "N3": -1.07, "H4": 0.17}, "work_function_eV": {"clean": 5.21, "with_it": 4.87}, "d_band_centre_of_the_bonded_atoms_when_clean_eV": -1.39, "moment_of_the_cell_μB": {"clean": 106.89, "with_it": 105.03}, "largest_move_of_a_slab_atom_Å": 0.14, "wavenumbers_cm-1": "1070i 195 230 267 337 448 675 800 1006 1149 1254 2940", "structure_Å": "C1 0.00 0.00 1.42; H2 0.03 0.55 2.38; N3 0.00 -1.36 1.44; H4 1.12 -1.93 1.31; Co(s) -1.31 -0.72 0.08; Co(s) -0.01 1.43 0.04; Co(s) 1.34 -0.68 0.06; Co(s) -0.03 -2.89 0.06"}}, "run_times": ["a search for a fragment's poses with the learned potential PET-MAD (68 atoms): 248 s on 16 vCPUs (Intel Xeon).", "a search for a step's saddles with the learned potential PET-MAD (68 atoms): 386 s on 16 vCPUs (AMD EPYC).", "rev-vdW-DF2 search for a saddle and its ends in our DFT code, with the learned potential PET-MAD choosing the steps, 2 runs (68 atoms): 479 to 4,233 s each on 16 vCPUs (AMD EPYC, Intel Xeon).", "rev-vdW-DF2 relaxation of a slab in our DFT code (64 atoms): 82 s on 16 vCPUs (Intel Xeon).", "rev-vdW-DF2 single point on a slab in our DFT code, with a search for lower electronic states, 3 runs (64 to 68 atoms): 138 to 294 s each on 16 vCPUs (AMD EPYC, Intel Xeon).", "r²SCAN+rVV10 single point on a slab in our DFT code, with a search for lower electronic states, 2 runs (64 to 68 atoms): 241 to 476 s each on 16 vCPUs (AMD EPYC, Intel Xeon).", "optB88-vdW single point on a slab in our DFT code, with a search for lower electronic states, 2 runs (64 to 68 atoms): 274 to 277 s each on 16 vCPUs (Intel Xeon).", "RPBE single point on a slab in our DFT code, with a search for lower electronic states, 2 runs (64 to 68 atoms): 124 to 554 s each on 16 vCPUs (AMD EPYC, Intel Xeon).", "searches for saddles and their ends with a learned potential, and not DFT (68 atoms): 19 s on one shared H100.", "rev-vdW-DF2 force constants of an adsorbate by finite differences in our DFT code (68 atoms): 481 s on 16 vCPUs (AMD EPYC)."]}